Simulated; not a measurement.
{"formula": "FeNi2Zn", "space_group": "I4/mmm", "property": "plasma frequency and Fermi velocity", "method": {"name": "r²SCAN", "program": "The DFT code and BoltzTraP2 26.3.1", "known_error": "In our tests on 28 metals, its plasma frequencies missed the measured ones by 13% in the median and were mostly too high, most of all in the magnets Fe and FeSn, at 1.7 and 2.6 times the measured."}, "notes": ["BoltzTraP2 interpolated the bands from 380 irreducible k-points. The sums over the Fermi surface are at 300 K, without spin–orbit coupling. The plasma frequency is Drude's, unscreened. All electrons are taken to have one mean free path λ, which isn't calculated. Correlations that make electrons heavier are left out.", "These are the figures of the magnetic order that is given, and can change much with that order.", "The remaining notes are on the crystal's structure and ground state.", "r²SCAN puts the magnetic metals Cr, Fe and Co too low in energy beside many of their compounds, so one that has been made can seem unstable, most of all where that element is among its competing phases.", "r²SCAN can give a metal moments that are too large, or that the real one lacks, and can choose the wrong order."], "values": {"plasma_frequency_eV": 6.25, "rms_fermi_velocity_1e5_m_per_s": 7.63, "resistivity_times_mean_free_path_1e-16_ohm_m2": 11.0, "lowest_plasma_frequency_eV": 5.86, "highest_plasma_frequency_eV": 6.96, "resistivity_times_mean_free_path_along_best_axis_1e-16_ohm_m2": 8.67, "resistivity_times_mean_free_path_along_worst_axis_1e-16_ohm_m2": 12.6, "spin_polarisation_of_current_percent": 81}, "structure": {"cell": {"a": 3.713, "c": 6.645}, "sites": [["Fe", "2a", 0, 0, 0], ["Ni", "4d", 0, 0.5, 0.25], ["Zn", "2b", 0, 0, 0.5]], "relaxed_in": "r²SCAN", "starting_structure": "a calculated one from the Alexandria database"}, "ground_state": {"method": "r²SCAN", "program": "dft", "energy_above_hull_meV_per_atom": 13, "magnetic_order": "ferromagnetic"}, "notes_on_the_results": {"notes": ["The plasma frequency is 5.86 eV in the ab plane and 6.96 along c, with a root mean square of 6.25.", "The resistivity times λ is 12.6 × 10⁻¹⁶ Ω m² in the ab plane and 8.67 along c, with a harmonic mean of 11.0.", "The mean plasma frequency is 5.94 eV for the majority spin and 1.93 eV for the minority spin, which add in squares. In these sums the two spins have 0.16 and 0.14 states per eV and atom, with root-mean-square velocities of 9.96 and 3.44 × 10⁵ m/s. With one relaxation time, the current's spin polarisation is 81%, in favour of the majority spin."]}, "run_times": {"this_property": ["r²SCAN single point with band energies (4 atoms, 4,500 k-points, bands at 153 k-points, spin-polarised): 38 s on 4 vCPUs (Intel Xeon).", "r²SCAN single point with band energies, 2 runs (4 atoms, 4,500 k-points, spin-polarised): 13 s (bands at 380 k-points) and 13 s (bands at 320 k-points) on 16 vCPUs (AMD EPYC).", "BoltzTraP2, band interpolation and Boltzmann transport, 2 runs (4 atoms, 8 bands): 11 s (153 irreducible k-points) and 15 s (380 irreducible k-points) on 4 vCPUs (AMD EPYC).", "Together these used 11 vCPU-minutes."]}}